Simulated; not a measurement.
{"formula": "Y3Pt2Al9", "space_group": "Immm", "property": "electric field gradients and quadrupole couplings", "method": {"name": "r²SCAN", "program": "dft", "known_error": "These runs use's own PAW data, which differ from the ground state's."}, "notes": ["The gradients are for atoms at rest. Vzz is the tensor's principal value of largest size. A coupling is the size of eQVzz/h, for the isotope's tabulated quadrupole moment Q (Stone, IAEA, INDC(NDS)-0833, 2021). A site's number counts its element's sites in the structure's order.", "Spin–orbit coupling is left out, which can move the gradients at and beside Pt. In our tests it moved some heavy elements' by next to nothing, and Bi's in Bi₂Se₃ by over half.", "We haven't compared a gradient at Pt with measurement, so the known error doesn't cover it."], "structure": {"cell": {"a": 4.235, "b": 10.021, "c": 12.309}, "sites": [["Y", "2a", 0, 0, 0], ["Y", "4i", 0, 0, 0.3122], ["Pt", "4h", 0, 0.2136, 0.5], ["Al", "2d", 0.5, 0, 0.5], ["Al", "8l", 0, 0.2822, 0.125], ["Al", "8l", 0, 0.3687, 0.3385]], "relaxed_in": "r²SCAN", "starting_structure": "a calculated one from the Alexandria database"}, "values": {"sites": {"Y1": {"Vzz_1e21_V_per_m2": -3.84, "asymmetry": 0.14}, "Y2": {"Vzz_1e21_V_per_m2": -3.31, "asymmetry": 0.47}, "Pt": {"Vzz_1e21_V_per_m2": -6.84, "asymmetry": 0.19, "Vzz_axis": "along c"}, "Al1": {"Vzz_1e21_V_per_m2": -2.16, "asymmetry": 0.36, "isotope": "27Al", "quadrupole_coupling_size_MHz": 7.67, "highest_NQR_line_MHz": 2.25}, "Al2": {"Vzz_1e21_V_per_m2": 1.58, "asymmetry": 0.49, "isotope": "27Al", "quadrupole_coupling_size_MHz": 5.6, "highest_NQR_line_MHz": 1.61}, "Al3": {"Vzz_1e21_V_per_m2": -1.73, "asymmetry": 0.7, "isotope": "27Al", "quadrupole_coupling_size_MHz": 6.15, "highest_NQR_line_MHz": 1.71}}}, "ground_state": {"method": "r²SCAN", "program": "dft", "energy_above_hull_meV_per_atom": 62, "magnetic_order": "none"}, "notes_on_the_results": {"notes": ["By Löwdin's projections in the DFT code, Pt's d orbitals hold 9.00 electrons, and dxy + dx²−y² − (dxz + dyz)/2 − dz² is +0.06, with z along the axis of Vzz. These counts move charge from anions to cations, so they compare only between sites with like neighbours, and to about 0.03 electron. A positive imbalance makes Vzz more positive, but uneven p orbitals, which aren't counted, often outweigh it.", "The gradient at Pt is what is left of large parts that cancel.", "At Y1, Y2, Al1, Al2 and Al3, a coarser mesh of k-points may change the gradient by up to a quarter, or by 0.04 × 10²¹ V/m² where it is small."]}, "run_times": {"this_property": ["r²SCAN single point with electric field gradients (14 atoms, 768 k-points): 2.0 min on 4 vCPUs (Intel Xeon).", "r²SCAN single point with electric field gradients on a coarser k-mesh as a check (14 atoms, 375 k-points): 48 s on 4 vCPUs (Intel Xeon).", "r²SCAN single point (14 atoms, 375 k-points): 11 s on 16 vCPUs (AMD EPYC).", "Together these used 14 vCPU-minutes."]}}